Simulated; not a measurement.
{"formula": "In3AlSb4", "space_group": "I-42m", "property": "point defect", "of": {"defect": "In vacancy", "site": ["In", "2a", 0, 0, 0]}, "method": {"name": "r²SCAN+rVV10 supercell at one k-point, searched from several starting structures in PBEsol, corrected for its size, and set against HSE06's band edges", "program": "VASP 6.6.1, with our DFT code for the band edges and the permittivity, and pydefect 0.10.1 for the correction", "known_error": "This sort of defect wasn't checked systematically, but donors' levels deeper than 0.1 eV were 0.4 eV from measured ones on average, and anion vacancies' 0.6 eV; formation energies were 0.5 eV off for Schottky and Frenkel pairs, nearly all in halides, and a like calculation of neutral oxygen vacancies was 0.8 eV off."}, "notes": ["Charges from +1 to −3 were calculated, in a supercell of 48 atoms whose images lie 12.0 Å apart. There, at one mean-value k-point, away from Γ, VASP relaxed 13 defect structures with PBEsol, and then, with r²SCAN+rVV10, the best at each charge that the defect held. A relaxation stops, often at its first step in the second functional, once it is predicted to gain under 4 meV more in the first or 8 meV in the second, and that gain is counted. One that runs out of steps may have up to 50 meV left. The size correction (after Kumagai and Oba) uses a static permittivity of 15.1 to 15.2 by axis. Of two sites it is on the one that is lowest at a charge of −3, by 0.03 eV in PBEsol. Its other charges were started only there, and on another site its levels may differ.", "At a charge of −1 or above, the vacancy's holes can bond the anions around it in many ways. So further starting structures brought those anions together, or moved one towards the empty site. The most promising new structures, if any, were also relaxed in r²SCAN+rVV10, and count where it finds them clearly lower. A still lower one isn't ruled out.", "The remaining notes are on the crystal's structure and ground state.", "Without spin–orbit coupling, a narrow gap in r²SCAN+rVV10 of a compound of Sb, Te, Hg or Tl can be too wide as well as too narrow.", "With spin–orbit coupling a gap in r²SCAN+rVV10 is usually too narrow, so it needn't be nearer the real one than the gap without."], "caution": "Some of these results are doubtful; see the notes after them.", "values": {"host_band_gap_eV": 0.83, "stable_charges": [1, -3], "transition_levels": [{"charges": "+1/-3", "above_valence_band_eV": 0.37, "below_conduction_band_eV": 0.46}], "formation_energy_with_fermi_level_at_valence_band_top_eV": {"+1": 2.13, "0": 2.8, "-1": 3.1, "-3": 3.62}, "formation_energy_with_fermi_level_in_mid_gap_eV": 2.38, "growth_for_these_energies": {"favours_the_defect": "most", "chemical_potentials_from_elements_at_0_K_eV": {"In": -0.4}, "in_equilibrium_with": ["elemental Sb", "solid InSb from the Materials Project"]}, "opposite_growth": {"chemical_potentials_from_elements_at_0_K_eV": {"In": 0.0}, "in_equilibrium_with": ["elemental In"], "adds_to_formation_energy_eV": 0.4}, "capture_of_a_carrier": {"charge_before": 0, "captures": "hole", "zero_phonon_line_eV": 0.67, "relaxation_energy_eV": 0.31, "mean_phonon_energy_meV": 10, "huang_rhys_factor": 32.9, "classical_barrier_to_nonradiative_capture_eV": 0.1, "emission_peak_if_radiative_eV": 0.35, "emission_width_at_300_K_eV": 0.3}}, "structure": {"cell": {"a": 6.425, "c": 12.845}, "sites": [["In", "2a", 0, 0, 0], ["In", "4d", 0, 0.5, 0.25], ["Al", "2b", 0, 0, 0.5], ["Sb", "8i", 0.2395, 0.2395, 0.3792]], "relaxed_in": "r²SCAN+rVV10", "starting_structure": "a guess, made by putting other elements into another crystal's structure, and relaxing or resizing it with learned potentials"}, "ground_state": {"method": "r²SCAN+rVV10", "program": "our DFT code", "energy_above_hull_meV_per_atom": 1, "magnetic_order": "none"}, "notes_on_the_results": {"notes": ["Aligned by the mean electrostatic potential, HSE06's valence-band top lies 0.15 eV below r²SCAN+rVV10's, and its conduction-band bottom 0.10 eV above r²SCAN+rVV10's, whose gap is 0.59 eV with the supercell's settings. These values leave out spin–orbit coupling, which narrows the ground state's gap by 0.22 eV. Unless it is said below, a deep level stays put while those edges move, so its depth changes by that edge's shift.", "The level (+1/−3) takes more than one electron at once (negative U), and there the charge 0 lies 0.29 eV higher, −1 lies 0.22 eV higher and −2 lies 0.21 eV higher by a hydrogen-like estimate.", "At a charge of −3, its 4 nearest Sb (at first 2.83 Å away) move about 0.4 Å inwards. At a charge of +1, one Sb atom nearby moves 2.6 Å, into the empty site, and then has 3 Sb at 2.87 to 2.90 Å.", "At a charge of −1 it or the atoms near it can rearrange, but the best such structure that was found misses being stable by 0.22 eV where it comes nearest: one Sb atom nearby moves 2.6 Å, into the empty site, and then has 3 Sb at 2.90 to 2.94 Å and 1 In at 3.48 Å.", "At a charge of 0 the defect can capture a hole from the valence-band top, which frees 0.67 eV. The atoms then move, by 11.3 amu^½ Å in mass-weighted distance, and give 0.31 eV to phonons, so the emission peaks at 0.35 eV. By the forces that set off that motion, the phonons' mean energy is 10 meV, and so the Huang–Rhys factor is 33. That makes the band 0.13 eV wide at half its height in the cold, and 0.30 eV at 300 K. The two states' parabolas cross 0.10 eV up, which is the classical barrier to capture without light. Any error in HSE06's gap passes into these energies. This capture is at the level (+1/0), 0.67 eV above the valence-band top and 0.16 eV below the conduction-band bottom. That isn't among the levels above, since the state at a charge of 0 misses being stable by 0.29 eV where it comes nearest. In that state, with one unpaired electron and 33% of the atoms' spin on one In and one Al, one Sb atom nearby moves 2.6 Å, into the empty site, and then has 3 Sb at 2.90 to 2.93 Å. Stiff modes rule the phonons' mean energy, so the Huang–Rhys factor is a lower bound. In our tests in GaN, this method's emission peaks were 0.15 to 0.9 eV too low.", "At a charge of +1 it has in effect become Sb on In's site beside a vacancy of Sb. No barrier to that change was calculated, so a plain vacancy may persist, with other levels. Only the nearest neighbours are listed, so longer bonds may be left out."]}, "run_times": {"this_property": ["Our DFT code, r²SCAN single point, 2 runs (8 atoms): 7 s (32 k-points) and 11 s (147 k-points) on 4 vCPUs (AMD EPYC).", "Our DFT code, r²SCAN single point with band energies, 3 runs (8 atoms): from 11 s (5×5×5 k-mesh, bands at 3 k-points) to 20 s (5×5×5 k-mesh, bands at 61 k-points) on 4 vCPUs, summing to 48 s.", "Our DFT code, HSE06 single point with band energies (8 atoms, 75 k-points, bands at 1 k-point): 52 s on 16 vCPUs (AMD EPYC).", "Our DFT code, r²SCAN DFPT Γ-point phonons, permittivity and Born charges with their ground state (8 atoms, 147 k-points, further k-points of its own for the field's response): 71 s on 16 vCPUs (AMD EPYC).", "pydefect, finite-size charge corrections, 16 runs: 2 to 3 s each on 4 vCPUs (Intel Xeon), summing to 34 s.", "Its runs, timed or not, include those on the perfect crystal, and any on an element, but not those behind its hull of competing phases."]}}